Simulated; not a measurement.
{"formula": "Ti2MnSi2", "space_group": "Immm", "property": "Bader charges", "method": {"name": "r²SCAN, with Bader's analysis of the density", "program": "our DFT code", "known_error": "In our tests on over 100 crystals, our DFT code's and VASP's mean charges of an element differed by 0.01 e in the median, and by about 0.3 e at most, in perchlorates, where our DFT code's match a calculation with all the electrons."}, "notes": ["A Bader charge is not an oxidation state: in a salt it's usually smaller, and in an alloy it also counts how the atoms share the space.", "Our own script averages the atoms' charges, and gives any maximum of the density on a bond between two like atoms of a non-metal or metalloid to those atoms.", "Electrons between the atoms, as in an electride, count as an atom's unless the density has a maximum there.", "The remaining notes are on the crystal's structure and ground state.", "r²SCAN can give a metal moments that are too large, or that the real one lacks, and can choose the wrong order."], "values": {"mean_charges_e": {"Ti": 1.3, "Mn": -0.08, "Si": -1.26}, "mean_basin_volumes_Å3": {"Ti": 10.8, "Mn": 14.0, "Si": 18.4}}, "structure": {"cell": {"a": 3.722, "b": 5.213, "c": 7.467}, "sites": [["Ti", "4i", 0, 0, 0.2968], ["Mn", "2b", 0, 0.5, 0.5], ["Si", "4g", 0, 0.277, 0]], "relaxed_in": "r²SCAN", "starting_structure": "a calculated one from the Alexandria database"}, "ground_state": {"method": "r²SCAN", "program": "our DFT code", "energy_above_hull_meV_per_atom": 53, "magnetic_order": "antiferromagnetic"}, "run_times": {"this_property": ["Our DFT code, r²SCAN single point with Bader charges (10 atoms, 600 k-points, spin-polarised): 15 s on 16 vCPUs (AMD EPYC)."]}}